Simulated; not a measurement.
{"subject": "Diffusion of Ag along the coincidence interface of Cu(111) with Mo(110)", "series": ["Solutes and the host's own atoms diffusing along the coincidence interface of Cu(111) with Mo(110), in which the moving element changes", "Diffusion of Ag along interfaces of Cu (fcc), in which the liner or cap changes"], "method": "Plane-wave PAW r²SCAN in our DFT code, at a cutoff of 450 eV, with no spin–orbit coupling, zero-point energy, tunnelling or entropy. The periodic cell has 184 sites and one defect, 8.8 Å from its images. Its size is fixed, as are the atoms at its second interface, 12.6 Å away through the Cu and 9.0 Å on the other side. The perfect crystal's cell has 108 sites, and meshes that are about as dense. A learned potential proposed the defect's forms and the hops between them, some of several atoms at once, from 4.5 Å into the Cu, where heights are negative, to 1.0 Å beyond the interface. The guest wasn't tried on the sites of the Mo or inside that, where it may lie lower. An optimiser of ours then relaxed on r²SCAN's forces the forms that might be lowest, and the forms and saddles of the lowest routes, aiming at 0.03 eV/Å, on 3 k-points and with a Gaussian smearing of 0.25 eV. Those runs had no spin. It passed by those of the host's hops that the potential, corrected by the case's DFT results, put about 0.3 eV or more under their route's top. Hops in which atoms pass from site to site in a ring round the cell were left out. Each relaxed hop was traced from end to end, in steps that move no atom by more than about 1 Å, so a short one may have no points but its ends and its top. No frequencies were calculated. Each energy is a single point on 24 k-points, with a search for lower electronic states, extrapolated from a smearing of 0.15 eV. There the program solves a few k-points and interpolates to the rest, and the search's trials take a coarser mesh. The other methods are such single points on r²SCAN's deciding structures, on 24 k-points, scaled to their own volume of Cu: PBEsol (360 eV, lengths × 0.9964) and RPBE (360 eV, lengths × 1.0269). Lengths, charges and moments are r²SCAN's. A route is a chain of hops that carries Ag on without end, at least partly along the named direction, and its migration barrier is its highest point over that defect's lowest form. A guest and its vacancy or extra atom travel together, within about half the cell's width, so routes on which they part are left out. Each activation energy counts from the lowest state in its own cell, so where the interface binds the mover it can have a higher one than the crystal and still carry more. An activation energy adds the cost of forming that defect from the lowest state of Ag in the same cell, with the host's atoms taken from or given to the perfect crystal.", "known_errors": "In random cases without a gap, a second search, twice as hard and on another potential, changed the easiest direction's value by 0.03 eV on average (2% of the mean value), and by over 0.1 eV in 4 of 32, and the other direction's by 0.02 eV on average (1% of the mean value), and by over 0.1 eV in 3 of 32. In tests, mostly of metals' grain boundaries, a new search in a cell of about twice the area changed the easiest direction's value by 0.15 eV on average (8% of the mean value), and by over 0.1 eV in 7 of 12, and the other direction's by 0.13 eV on average (6% of the mean value), and by over 0.1 eV in 3 of 11. One ordered boundary or interface at 0 K isn't a real one, which is more disordered and has many routes.", "lab_check": "This sort missed its lab check, of activation energies along wires' interfaces. Differences between liners or caps were off by 0.39 eV, or 128% of their measured size. Real liners and caps are often amorphous, and ours are crystals.", "clean_interface": {"method": "r²SCAN", "surface_cells_of_wire_and_partner": [10, 8], "angle_between_their_shortest_lattice_vectors_deg": 5.3, "wire_strain_percent": 0, "partner_principal_strains_percent": [0.3, -1.7], "wire_thickness_A": 12.6, "partner_thickness_A": 9.0, "wire_atoms_in_a_full_layer": 20, "wire_atoms_added_at_the_interface": 0, "wires_outer_layers": [{"atoms": 20, "spacing_from_the_partners_first_layer_A": 2.26}], "pairs_across_the_interface": {"Cu-Mo": {"shortest_A": 2.63, "within_3.43_A": {"pairs_per_nm2": 54.2, "mean_A": 2.83}}}, "work_of_separation_J_m2": 3.59, "work_of_parting_one_layer_within_the_wire_J_m2": 3.09, "found_by": "learned potentials' searches over translations and the number of the wire's atoms, with the lowest forms relaxed in r²SCAN. The orientation and termination were chosen, and the interface was kept sharp."}, "in_the_perfect_crystal": [{"defect": "Ag on a site", "searched": {"PET-MAD": {"starts": 5, "forms": 1}, "r²SCAN": {"forms": 1}}, "forms": [{"form": "A", "Ag": {"neighbours_A": {"Cu": [2.59, 2.59, 2.59, 2.59, 2.59, 2.59, 2.59, 2.59, 2.59, 2.59, 2.59, 2.59]}, "next_atom_beyond_those_A": 3.57, "Voronoi_volume_A3": 12.3, "from_the_nearest_Cu_site_A": 0.0, "Bader_charge_e": -0.17}, "over_the_lowest_form_eV": {"r²SCAN": 0.0}}], "lowest_form_over_the_lowest_state_of_Ag_here_eV": {"r²SCAN": 0.0, "PBEsol": 0.0, "RPBE": 0.0}}, {"defect": "Ag in place of Cu, with one Cu vacancy", "searched": {"PET-MAD": {"starts": 20, "forms": 6, "paths": 13}, "r²SCAN": {"forms": 2, "paths": 2, "further_tops_looked_at": 1}}, "forms": [{"form": "A", "Ag": {"neighbours_A": {"Cu": [2.55, 2.55, 2.55, 2.55, 2.59, 2.59, 2.63, 2.64, 2.64, 2.64, 2.69]}, "next_atom_beyond_those_A": 3.43, "Voronoi_volume_A3": 13.5, "from_the_nearest_Cu_site_A": 0.14, "Bader_charge_e": -0.15}, "emptiest_Cu_site_before_it_was_emptied": {"neighbours_A": {"Cu": [2.53, 2.53, 2.53, 2.53, 2.53, 2.53, 2.53, 2.53, 2.53, 2.53, 2.53, 2.53]}, "next_atom_beyond_those_A": 3.58, "Voronoi_volume_A3": 11.4}, "nearest_atom_to_that_site_now_A": 2.38, "Ag_to_that_A": 2.38, "over_the_lowest_form_eV": {"r²SCAN": 0.0}}, {"form": "B", "Ag": {"neighbours_A": {"Cu": [2.58, 2.59, 2.59, 2.59, 2.59, 2.59, 2.6, 2.6, 2.6, 2.6, 2.6, 2.6]}, "next_atom_beyond_those_A": 3.56, "Voronoi_volume_A3": 12.3, "from_the_nearest_Cu_site_A": 0.02, "Bader_charge_e": -0.17}, "emptiest_Cu_site_before_it_was_emptied": {"neighbours_A": {"Cu": [2.53, 2.53, 2.53, 2.53, 2.53, 2.53, 2.53, 2.53, 2.53, 2.53, 2.53, 2.53]}, "next_atom_beyond_those_A": 3.58, "Voronoi_volume_A3": 11.4}, "nearest_atom_to_that_site_now_A": 2.45, "Ag_to_that_A": 4.36, "over_the_lowest_form_eV": {"r²SCAN": 0.15}}], "lowest_form_over_the_lowest_state_of_Ag_here_eV": {"r²SCAN": 1.0, "PBEsol": 1.11, "RPBE": 0.87}, "main_hops": [{"hop": 1, "between_forms": ["A", "A"], "atoms_that_move_A": [["Ag", 2.24]], "Ag_at_the_top": {"neighbours_A": {"Cu": [2.44, 2.44, 2.44, 2.44, 2.77, 2.77, 2.77, 2.77]}, "next_atom_beyond_those_A": 3.3, "Voronoi_volume_A3": 15.3, "Bader_charge_e": -0.05}, "top_over_its_two_ends_eV": {"r²SCAN": [0.63, 0.63]}, "top_over_the_lowest_form_eV": {"r²SCAN": 0.63}}, {"hop": 2, "between_forms": ["A", "B"], "atoms_that_move_A": [["Cu", 2.43]], "Cu_at_the_top": {"neighbours_A": {"Cu": [2.34, 2.34, 2.34, 2.34]}, "next_atom_beyond_those_A": 2.72, "Voronoi_volume_A3": 14.4, "Bader_charge_e": 0.08}, "top_over_its_two_ends_eV": {"r²SCAN": [0.8, 0.65]}, "top_over_the_lowest_form_eV": {"r²SCAN": 0.8}}], "lowest_route_in_any_direction": {"hops_in_a_repeat": 7, "repeat_A": 2.53, "highest_hop": 2, "migration_barrier_eV": {"r²SCAN": 0.8, "PBEsol": 0.81, "RPBE": 0.69}}}, {"defect": "Ag as an interstitial, or on a site beside an interstitial Cu atom", "not_calculated": "The learned potential put this defect's forms, and any routes that it found, over 1 eV above another's."}], "at_the_interface": [{"defect": "Ag on a site", "searched": {"PET-MAD": {"starts": 28, "forms": 12}, "r²SCAN": {"forms": 8}}, "forms": [{"form": "A", "Ag": {"height_A": -3.14, "neighbours_A": {"Cu": [2.57, 2.58, 2.59, 2.59, 2.6, 2.6, 2.6, 2.61, 2.61, 2.61, 2.64, 2.73]}, "next_atom_beyond_those_A": 3.4, "Voronoi_volume_A3": 12.5, "from_the_nearest_Cu_site_A": 0.03, "Bader_charge_e": -0.17}, "over_the_lowest_form_eV": {"r²SCAN": 0.0}}, {"form": "B", "Ag": {"height_A": -3.16, "neighbours_A": {"Cu": [2.56, 2.57, 2.59, 2.59, 2.59, 2.59, 2.6, 2.61, 2.61, 2.62, 2.63, 2.7]}, "next_atom_beyond_those_A": 3.42, "Voronoi_volume_A3": 12.5, "from_the_nearest_Cu_site_A": 0.02, "Bader_charge_e": -0.17}, "over_the_lowest_form_eV": {"r²SCAN": 0.02}}, {"form": "C", "Ag": {"height_A": -3.2, "neighbours_A": {"Cu": [2.57, 2.57, 2.57, 2.57, 2.58, 2.59, 2.59, 2.6, 2.63, 2.63, 2.65, 2.65]}, "next_atom_beyond_those_A": 3.55, "Voronoi_volume_A3": 12.4, "from_the_nearest_Cu_site_A": 0.05, "Bader_charge_e": -0.18}, "over_the_lowest_form_eV": {"r²SCAN": 0.05}}], "lowest_form_over_the_lowest_state_of_Ag_here_eV": {"r²SCAN": 0.0, "PBEsol": 0.0, "RPBE": 0.0}}, {"defect": "Ag in place of Cu, with one Cu vacancy", "searched": {"PET-MAD": {"starts": 292, "forms": 257, "paths": 671}, "r²SCAN": {"forms": 40, "paths": 27, "further_tops_looked_at": 15}}, "forms": [{"form": "A", "Ag": {"height_A": -2.95, "neighbours_A": {"Cu": [2.53, 2.55, 2.56, 2.58, 2.59, 2.66, 2.68, 2.69, 2.7, 2.72, 2.74, 3.06, 3.07]}, "next_atom_beyond_those_A": 3.7, "Voronoi_volume_A3": 13.7, "from_the_nearest_Cu_site_A": 0.28, "Bader_charge_e": -0.13}, "emptiest_Cu_site_before_it_was_emptied": {"height_A": -1.16, "neighbours_A": {"Cu": [2.38, 2.41, 2.48, 2.51, 2.52, 2.55, 2.58, 2.64, 2.66], "Mo": [2.64, 2.68]}, "next_atom_beyond_those_A": 3.34, "Voronoi_volume_A3": 12.2}, "nearest_atom_to_that_site_now_A": 2.0, "Ag_to_that_A": 2.22, "over_the_lowest_form_eV": {"r²SCAN": 0.0}}, {"form": "B", "Ag": {"height_A": -1.15, "neighbours_A": {"Cu": [2.5, 2.52, 2.57, 2.61, 2.79, 2.8, 2.82, 2.91, 3.05], "Mo": [2.75, 2.83, 2.99]}, "next_atom_beyond_those_A": 3.51, "Voronoi_volume_A3": 15.4, "from_the_nearest_Cu_site_A": 0.56, "Bader_charge_e": -0.25}, "emptiest_Cu_site_before_it_was_emptied": {"height_A": -1.16, "neighbours_A": {"Cu": [2.38, 2.41, 2.48, 2.51, 2.52, 2.55, 2.58, 2.64, 2.66], "Mo": [2.64, 2.68]}, "next_atom_beyond_those_A": 3.34, "Voronoi_volume_A3": 12.2}, "nearest_atom_to_that_site_now_A": 1.82, "Ag_to_that_A": 1.82, "over_the_lowest_form_eV": {"r²SCAN": 0.07}}, {"form": "C", "Ag": {"height_A": -2.92, "neighbours_A": {"Cu": [2.53, 2.55, 2.57, 2.58, 2.6, 2.67, 2.69, 2.69, 2.7, 2.73, 2.75, 3.03, 3.07]}, "next_atom_beyond_those_A": 3.71, "Voronoi_volume_A3": 13.7, "from_the_nearest_Cu_site_A": 0.27, "Bader_charge_e": -0.13}, "emptiest_Cu_site_before_it_was_emptied": {"height_A": -1.09, "neighbours_A": {"Cu": [2.41, 2.49, 2.5, 2.52, 2.53, 2.56, 2.58, 2.64, 2.66], "Mo": [2.63, 2.72, 3.03]}, "next_atom_beyond_those_A": 3.44, "Voronoi_volume_A3": 12.4}, "nearest_atom_to_that_site_now_A": 1.83, "Ag_to_that_A": 2.28, "over_the_lowest_form_eV": {"r²SCAN": 0.09}}, {"form": "D", "Ag": {"height_A": -3.14, "neighbours_A": {"Cu": [2.56, 2.57, 2.58, 2.58, 2.59, 2.6, 2.61, 2.63, 2.63, 2.63, 2.64, 2.74]}, "next_atom_beyond_those_A": 3.36, "Voronoi_volume_A3": 12.6, "from_the_nearest_Cu_site_A": 0.05, "Bader_charge_e": -0.17}, "emptiest_Cu_site_before_it_was_emptied": {"height_A": -1.16, "neighbours_A": {"Cu": [2.38, 2.41, 2.48, 2.51, 2.52, 2.55, 2.58, 2.64, 2.66], "Mo": [2.64, 2.68]}, "next_atom_beyond_those_A": 3.34, "Voronoi_volume_A3": 12.2}, "nearest_atom_to_that_site_now_A": 2.0, "Ag_to_that_A": 4.35, "over_the_lowest_form_eV": {"r²SCAN": 0.2}}, {"form": "E", "Ag": {"height_A": -3.14, "neighbours_A": {"Cu": [2.54, 2.56, 2.57, 2.57, 2.59, 2.59, 2.63, 2.64, 2.64, 2.67, 2.78]}, "next_atom_beyond_those_A": 3.27, "Voronoi_volume_A3": 13.7, "from_the_nearest_Cu_site_A": 0.15, "Bader_charge_e": -0.15}, "emptiest_Cu_site_before_it_was_emptied": {"height_A": -3.18, "neighbours_A": {"Cu": [2.48, 2.5, 2.51, 2.52, 2.52, 2.52, 2.54, 2.54, 2.55, 2.55, 2.57, 2.66]}, "next_atom_beyond_those_A": 3.44, "Voronoi_volume_A3": 11.6}, "nearest_atom_to_that_site_now_A": 2.4, "Ag_to_that_A": 2.4, "over_the_lowest_form_eV": {"r²SCAN": 0.26}}, {"form": "F", "Ag": {"height_A": -3.16, "neighbours_A": {"Cu": [2.54, 2.55, 2.56, 2.56, 2.58, 2.6, 2.66, 2.66, 2.66, 2.68, 2.73]}, "next_atom_beyond_those_A": 3.37, "Voronoi_volume_A3": 13.8, "from_the_nearest_Cu_site_A": 0.12, "Bader_charge_e": -0.14}, "emptiest_Cu_site_before_it_was_emptied": {"height_A": -3.17, "neighbours_A": {"Cu": [2.5, 2.5, 2.52, 2.52, 2.52, 2.52, 2.54, 2.54, 2.55, 2.55, 2.57, 2.7]}, "next_atom_beyond_those_A": 3.42, "Voronoi_volume_A3": 11.6}, "nearest_atom_to_that_site_now_A": 2.34, "Ag_to_that_A": 2.43, "over_the_lowest_form_eV": {"r²SCAN": 0.28}}, {"form": "G", "Ag": {"height_A": -1.11, "neighbours_A": {"Cu": [2.5, 2.52, 2.59, 2.6, 2.63, 2.64, 2.69, 2.71], "Mo": [2.74, 2.84, 2.92]}, "next_atom_beyond_those_A": 3.35, "Voronoi_volume_A3": 14.2, "from_the_nearest_Cu_site_A": 0.19, "Bader_charge_e": -0.3}, "emptiest_Cu_site_before_it_was_emptied": {"height_A": -1.18, "neighbours_A": {"Cu": [2.38, 2.42, 2.51, 2.52, 2.53, 2.53, 2.54, 2.63, 2.66], "Mo": [2.66, 2.67]}, "next_atom_beyond_those_A": 3.38, "Voronoi_volume_A3": 12.2}, "nearest_atom_to_that_site_now_A": 2.13, "Ag_to_that_A": 2.36, "over_the_lowest_form_eV": {"r²SCAN": 0.3}}, {"form": "H", "Ag": {"height_A": -2.92, "neighbours_A": {"Cu": [2.53, 2.56, 2.57, 2.58, 2.62, 2.67, 2.68, 2.69, 2.72, 2.74, 2.74, 3.01, 3.09]}, "next_atom_beyond_those_A": 3.66, "Voronoi_volume_A3": 13.8, "from_the_nearest_Cu_site_A": 0.31, "Bader_charge_e": -0.12}, "emptiest_Cu_site_before_it_was_emptied": {"height_A": -1.06, "neighbours_A": {"Cu": [2.49, 2.49, 2.52, 2.52, 2.55, 2.55, 2.58, 2.58, 2.7], "Mo": [2.64, 2.82, 2.82]}, "next_atom_beyond_those_A": 3.42, "Voronoi_volume_A3": 12.5}, "nearest_atom_to_that_site_now_A": 1.75, "Ag_to_that_A": 2.34, "host_atoms_well_off_their_sites": 1, "over_the_lowest_form_eV": {"r²SCAN": 0.32}}, {"form": "I", "Ag": {"height_A": -1.15, "neighbours_A": {"Cu": [2.48, 2.55, 2.57, 2.58, 2.61, 2.68, 2.69, 2.73], "Mo": [2.75, 2.81, 2.99]}, "next_atom_beyond_those_A": 3.29, "Voronoi_volume_A3": 14.4, "from_the_nearest_Cu_site_A": 0.41, "Bader_charge_e": -0.29}, "emptiest_Cu_site_before_it_was_emptied": {"height_A": -1.09, "neighbours_A": {"Cu": [2.41, 2.49, 2.5, 2.52, 2.53, 2.56, 2.58, 2.64, 2.66], "Mo": [2.63, 2.72, 3.03]}, "next_atom_beyond_those_A": 3.44, "Voronoi_volume_A3": 12.4}, "nearest_atom_to_that_site_now_A": 1.89, "Ag_to_that_A": 2.23, "over_the_lowest_form_eV": {"r²SCAN": 0.36}}, {"form": "J", "Ag": {"height_A": -1.1, "neighbours_A": {"Cu": [2.54, 2.54, 2.55, 2.57, 2.69, 2.78, 2.8, 2.86, 3.07], "Mo": [2.79, 2.83, 2.87]}, "next_atom_beyond_those_A": 3.53, "Voronoi_volume_A3": 15.1, "from_the_nearest_Cu_site_A": 0.31, "Bader_charge_e": -0.28}, "emptiest_Cu_site_before_it_was_emptied": {"height_A": -1.06, "neighbours_A": {"Cu": [2.49, 2.49, 2.52, 2.52, 2.55, 2.55, 2.58, 2.58, 2.7], "Mo": [2.64, 2.82, 2.82]}, "next_atom_beyond_those_A": 3.42, "Voronoi_volume_A3": 12.5}, "nearest_atom_to_that_site_now_A": 1.79, "Ag_to_that_A": 2.47, "over_the_lowest_form_eV": {"r²SCAN": 0.47}}, {"form": "K", "Ag": {"height_A": -1.14, "neighbours_A": {"Cu": [2.5, 2.55, 2.56, 2.58, 2.59, 2.61, 2.63, 2.68, 2.69], "Mo": [2.73, 2.81, 3.04]}, "next_atom_beyond_those_A": 3.68, "Voronoi_volume_A3": 13.2, "from_the_nearest_Cu_site_A": 0.06, "Bader_charge_e": -0.32}, "emptiest_Cu_site_before_it_was_emptied": {"height_A": -3.18, "neighbours_A": {"Cu": [2.48, 2.5, 2.51, 2.52, 2.52, 2.52, 2.54, 2.54, 2.55, 2.55, 2.57, 2.66]}, "next_atom_beyond_those_A": 3.44, "Voronoi_volume_A3": 11.6}, "nearest_atom_to_that_site_now_A": 2.44, "Ag_to_that_A": 3.42, "over_the_lowest_form_eV": {"r²SCAN": 0.59}}], "lowest_form_over_the_lowest_state_of_Ag_here_eV": {"r²SCAN": 0.76, "PBEsol": 0.88, "RPBE": 0.81}, "main_hops": [{"hop": 1, "between_forms": ["E", "F"], "atoms_that_move_A": [["Ag", 2.29]], "Ag_at_the_top": {"height_A": -3.14, "neighbours_A": {"Cu": [2.44, 2.46, 2.46, 2.49, 2.69, 2.7, 2.74, 2.8]}, "next_atom_beyond_those_A": 3.18, "Voronoi_volume_A3": 15.3, "Bader_charge_e": -0.07}, "top_over_its_two_ends_eV": {"r²SCAN": [0.57, 0.54]}, "top_over_the_lowest_form_eV": {"r²SCAN": 0.83}}, {"hop": 2, "between_forms": ["H", "D"], "atoms_that_move_A": [["Cu", 2.26]], "Cu_at_the_top": {"height_A": -1.07, "neighbours_A": {"Cu": [2.27, 2.34, 2.36, 2.77], "Mo": [2.59, 2.66]}, "next_atom_beyond_those_A": 2.88, "Voronoi_volume_A3": 14.7, "Bader_charge_e": -0.1}, "top_over_its_two_ends_eV": {"r²SCAN": [0.55, 0.67]}, "top_over_the_lowest_form_eV": {"r²SCAN": 0.87}}, {"hop": 3, "between_forms": ["G", "I"], "atoms_that_move_A": [["Ag", 2.07]], "Ag_at_the_top": {"height_A": -1.15, "neighbours_A": {"Cu": [2.39, 2.43, 2.43]}, "next_atom_beyond_those_A": 2.74, "Voronoi_volume_A3": 15.9, "Bader_charge_e": -0.22}, "top_over_its_two_ends_eV": {"r²SCAN": [0.71, 0.65]}, "top_over_the_lowest_form_eV": {"r²SCAN": 1.01}}, {"hop": 4, "between_forms": ["one that isn't listed", "one that isn't listed"], "atoms_that_move_A": [["Cu", 2.48]], "Cu_at_the_top": {"height_A": -2.23, "neighbours_A": {"Cu": [2.3, 2.31, 2.37, 2.37]}, "next_atom_beyond_those_A": 2.68, "Voronoi_volume_A3": 14.4, "Bader_charge_e": 0.06}, "top_over_the_lowest_form_eV": {"r²SCAN": 1.02}}, {"hop": 5, "between_forms": ["one that isn't listed", "J"], "atoms_that_move_A": [["Cu", 2.28]], "Cu_at_the_top": {"height_A": -1.05, "neighbours_A": {"Cu": [2.28, 2.34, 2.36, 2.8], "Mo": [2.59, 2.67]}, "next_atom_beyond_those_A": 2.9, "Voronoi_volume_A3": 14.9, "Bader_charge_e": -0.09}, "top_over_the_lowest_form_eV": {"r²SCAN": 1.03}}, {"hop": 6, "between_forms": ["one that isn't listed", "one that isn't listed"], "atoms_that_move_A": [["Cu", 2.4]], "Cu_at_the_top": {"height_A": -3.26, "neighbours_A": {"Cu": [2.31, 2.35, 2.36, 2.43, 2.61, 2.68, 2.9], "Ag": [2.62]}, "next_atom_beyond_those_A": 3.17, "Voronoi_volume_A3": 14.4, "Bader_charge_e": 0.08}, "top_over_the_lowest_form_eV": {"r²SCAN": 1.04}}, {"hop": 7, "between_forms": ["K", "J"], "atoms_that_move_A": [["Cu", 2.46]], "Cu_at_the_top": {"height_A": -1.96, "neighbours_A": {"Cu": [2.36, 2.39, 2.41, 2.46, 2.49, 2.67], "Ag": [2.59]}, "next_atom_beyond_those_A": 3.0, "Voronoi_volume_A3": 14.7, "Bader_charge_e": 0.06}, "top_over_its_two_ends_eV": {"r²SCAN": [0.48, 0.6]}, "top_over_the_lowest_form_eV": {"r²SCAN": 1.07}}], "lowest_route_along_[-101]": {"hops_in_a_repeat": 53, "repeat_A": {"[-101]": 12.64, "[1-21]": 0.0}, "highest_hop": 7, "migration_barrier_eV": {"r²SCAN": 1.07, "PBEsol": 1.04, "RPBE": 0.83}}, "lowest_route_along_[1-21]": {"hops_in_a_repeat": 11, "repeat_A": {"[-101]": 0.0, "[1-21]": 4.38}, "highest_hop": 2, "migration_barrier_eV": {"r²SCAN": 0.87, "PBEsol": 0.88, "RPBE": 0.72}}}, {"defect": "Ag as an interstitial, or on a site beside an interstitial Cu atom", "not_calculated": "The learned potential put this defect's forms, and any routes that it found, over 1 eV above another's."}], "result": {"in the perfect crystal": {"carried_in_r²SCAN_by": "Ag in place of Cu, with one Cu vacancy", "activation_energy_eV": {"r²SCAN": 1.8, "PBEsol": 1.92, "RPBE": 1.56}}, "along [-101]": {"carried_in_r²SCAN_by": "Ag in place of Cu, with one Cu vacancy", "activation_energy_eV": {"r²SCAN": 1.83, "PBEsol": 1.92, "RPBE": 1.64}}, "along [1-21]": {"carried_in_r²SCAN_by": "Ag in place of Cu, with one Cu vacancy", "activation_energy_eV": {"r²SCAN": 1.64, "PBEsol": 1.77, "RPBE": 1.53}}, "segregation_energy_eV_negative_if_bound": {"r²SCAN": -0.08, "PBEsol": -0.09, "RPBE": -0.16}, "easiest_top_over_the_lowest_state_in_the_perfect_crystal_eV": {"r²SCAN": 1.56, "PBEsol": 1.67, "RPBE": 1.37}, "easiest_direction_less_the_perfect_crystal_eV": {"r²SCAN": -0.16, "PBEsol": -0.15, "RPBE": -0.03}, "agreement": "In r²SCAN and PBEsol the activation energy is lower along the interface. In RPBE the difference is within 0.05 eV of zero. They span 0.13 eV, or 81% of the largest.", "with_the_segregation_energy_counted": {"about": "That difference plus the segregation energy is the change in the activation energy of the flux of Ag, while it's dilute and in equilibrium with the perfect crystal. A strongly bound one soon fills its sites, and then gains less.", "easiest_direction_less_the_perfect_crystal_eV": {"r²SCAN": -0.24, "PBEsol": -0.25, "RPBE": -0.19}, "agreement": "The methods agree on the sign. In r²SCAN, PBEsol and RPBE that flux has a lower activation energy along the interface. They span 0.06 eV, or 24% of the largest."}, "second_code": "On the same structures and the relaxations' k-points, r²SCAN gives the easiest route a migration barrier of 0.84 eV in our DFT code and 0.84 eV in VASP, 1% apart.", "log10_rates": {"about": "The common logarithm of (kT/h) exp(−E/kT), per second, with that activation energy as E. The prefactor is assumed, and entropies and correlation are left out, so it may be off by a few powers of ten.", "at_100_C": {"easiest direction": {"r²SCAN": -9.3, "PBEsol": -11.0, "RPBE": -7.8, "spread": 3.2}, "perfect crystal": {"r²SCAN": -11.4, "PBEsol": -13.0, "RPBE": -8.2, "spread": 4.8}}, "at_400_C": {"easiest direction": {"r²SCAN": 0.9, "PBEsol": -0.1, "RPBE": 1.7, "spread": 1.8}, "perfect crystal": {"r²SCAN": -0.3, "PBEsol": -1.2, "RPBE": 1.5, "spread": 2.7}}}}, "structures": {"of": "Ag in place of Cu, with one Cu vacancy, at the interface, relaxed in r²SCAN", "cell_A": [[0.0, 8.7579, 0.0], [-12.641, 0.0, 0.0], [0.0, 0.8356, 21.565]], "interface_at_z_A": 10.78, "symbols": "Mo Mo Mo Mo Mo Mo Mo Mo Mo Mo Mo Mo Mo Mo Mo Mo Cu Cu Cu Cu Cu Cu Cu Cu Cu Cu Cu Cu Cu Cu Cu Cu Cu Cu Cu Cu Mo Mo Mo Mo Mo Mo Mo Mo Mo Mo Mo Mo Mo Mo Mo Mo Mo Mo Mo Mo Mo Mo Mo Mo Mo Mo Mo Mo Mo Mo Mo Mo Mo Mo Mo Mo Mo Mo Mo Mo Mo Mo Mo Mo Mo Mo Mo Mo Cu Cu Cu Cu Cu Cu Cu Cu Cu Cu Cu Cu Cu Cu Cu Cu Cu Cu Cu Cu Cu Cu Cu Cu Cu Cu Cu Cu Cu Cu Cu Cu Cu Cu Cu Cu Cu Cu Cu Cu Cu Cu Cu Cu Cu Cu Cu Cu Cu Cu Cu Cu Cu Cu Cu Cu Cu Cu Cu Cu Cu Cu Cu Cu Cu Cu Cu Cu Cu Cu Cu Cu Cu Cu Cu Cu Cu Cu Cu Cu Cu Cu Cu Cu Cu Cu Cu Cu Cu Cu Cu Cu Cu Cu Cu Cu Cu Cu Ag", "lowest_form_A": [[-3.16, 2.21, 18.61], [-1.58, 4.44, 18.61], [-12.64, 2.3, 18.58], [-11.06, 4.5, 18.57], [-9.48, 2.3, 18.58], [-7.9, 4.44, 18.61], [-6.32, 2.21, 18.61], [-4.74, 4.38, 18.6], [-3.16, 6.59, 18.61], [-1.58, 8.82, 18.61], [-12.64, 6.68, 18.58], [-11.06, 8.88, 18.57], [-9.48, 6.68, 18.58], [-7.9, 8.82, 18.61], [-6.32, 6.59, 18.61], [-4.74, 8.76, 18.6], [-3.46, 3.55, 20.86], [-4.74, 1.41, 20.83], [-0.95, 3.27, 20.89], [-2.2, 1.24, 20.91], [-11.06, 3.08, 20.79], [-12.34, 0.94, 20.82], [-8.52, 3.27, 20.89], [-9.78, 0.94, 20.82], [-6.01, 3.55, 20.86], [-7.27, 1.24, 20.91], [-3.46, 7.93, 20.86], [-4.74, 5.79, 20.83], [-0.95, 7.64, 20.89], [-2.2, 5.62, 20.91], [-11.06, 7.46, 20.79], [-12.34, 5.32, 20.82], [-8.52, 7.64, 20.89], [-9.78, 5.32, 20.82], [-6.01, 7.93, 20.86], [-7.27, 5.62, 20.91], [-11.05, 2.29, 11.91], [-9.48, 4.48, 11.92], [-7.89, 2.28, 11.85], [-6.33, 4.38, 11.87], [-4.73, 2.19, 11.96], [-3.12, 4.41, 11.96], [-1.56, 2.24, 11.92], [-12.63, 4.46, 11.91], [-12.63, 2.27, 14.13], [-11.05, 4.47, 14.13], [-9.47, 2.28, 14.12], [-7.89, 4.44, 14.12], [-6.31, 2.23, 14.13], [-4.74, 4.4, 14.14], [-3.15, 2.22, 14.16], [-1.57, 4.44, 14.14], [-1.57, 2.25, 16.38], [-12.63, 4.47, 16.37], [-11.05, 2.29, 16.37], [-9.47, 4.46, 16.37], [-7.89, 2.25, 16.37], [-6.31, 4.42, 16.38], [-4.73, 2.22, 16.39], [-3.15, 4.42, 16.39], [-11.05, 6.68, 11.92], [-9.47, 8.85, 11.9], [-7.88, 6.62, 11.88], [-6.32, 8.8, 11.9], [-4.71, 6.59, 11.96], [-3.14, 8.77, 11.94], [-1.56, 6.62, 11.91], [-12.63, 8.85, 11.91], [-12.63, 6.65, 14.13], [-11.05, 8.85, 14.13], [-9.47, 6.65, 14.13], [-7.89, 8.83, 14.11], [-6.31, 6.6, 14.12], [-4.73, 8.79, 14.15], [-3.15, 6.61, 14.15], [-1.57, 8.81, 14.14], [-1.57, 6.63, 16.38], [-12.63, 8.85, 16.37], [-11.05, 6.67, 16.37], [-9.47, 8.85, 16.37], [-7.89, 6.63, 16.37], [-6.31, 8.8, 16.37], [-4.73, 6.6, 16.38], [-3.15, 8.8, 16.39], [-2.23, 1.83, 1.41], [-3.49, 4.06, 1.41], [-12.32, 1.73, 1.34], [-0.96, 3.97, 1.38], [-9.78, 1.73, 1.34], [-11.05, 3.9, 1.33], [-7.23, 1.84, 1.4], [-8.5, 3.96, 1.38], [-4.73, 1.89, 1.4], [-5.98, 4.06, 1.41], [-7.24, 3.27, 3.47], [-8.51, 1.06, 3.43], [-4.73, 3.29, 3.5], [-5.98, 1.1, 3.48], [-2.21, 3.28, 3.47], [-3.47, 1.1, 3.48], [-12.32, 3.23, 3.41], [-0.94, 1.06, 3.44], [-9.78, 3.23, 3.4], [-11.05, 1.04, 3.4], [-5.99, 2.54, 5.55], [-7.25, 0.33, 5.5], [-3.45, 2.56, 5.56], [-4.71, 0.37, 5.55], [-0.92, 2.52, 5.49], [-2.18, 0.35, 5.53], [-11.04, 2.5, 5.47], [-12.29, 0.31, 5.48], [-8.53, 2.51, 5.49], [-9.79, 0.31, 5.47], [-4.69, 1.83, 7.64], [-2.16, 1.84, 7.59], [-3.42, 4.07, 7.64], [-12.28, 1.74, 7.55], [-0.89, 3.98, 7.55], [-9.81, 1.72, 7.56], [-11.06, 3.91, 7.56], [-7.32, 1.75, 7.56], [-8.62, 3.92, 7.55], [-3.41, 1.42, 9.72], [-4.6, 3.68, 9.85], [-0.89, 1.08, 9.62], [-2.1, 3.45, 9.65], [-11.0, 0.85, 9.69], [-12.27, 3.13, 9.65], [-8.51, 1.0, 9.61], [-9.7, 3.07, 9.68], [-6.07, 1.6, 9.72], [-8.28, 5.16, 9.65], [-2.23, 6.21, 1.41], [-3.48, 8.44, 1.4], [-12.32, 6.11, 1.34], [-0.96, 8.35, 1.38], [-9.78, 6.11, 1.34], [-11.05, 8.28, 1.33], [-7.23, 6.21, 1.4], [-8.51, 8.34, 1.38], [-4.73, 6.26, 1.4], [-5.98, 8.44, 1.4], [-7.25, 7.65, 3.46], [-8.52, 5.44, 3.43], [-4.73, 7.67, 3.48], [-5.98, 5.48, 3.49], [-2.21, 7.65, 3.46], [-3.48, 5.48, 3.48], [-12.31, 7.61, 3.41], [-0.94, 5.44, 3.44], [-9.78, 7.61, 3.4], [-11.05, 5.42, 3.4], [-5.98, 6.93, 5.55], [-7.27, 4.73, 5.53], [-3.45, 6.94, 5.55], [-4.72, 4.75, 5.58], [-0.91, 6.9, 5.5], [-2.19, 4.73, 5.53], [-11.03, 6.88, 5.48], [-12.3, 4.7, 5.47], [-8.52, 6.89, 5.49], [-9.8, 4.69, 5.47], [-4.69, 6.3, 7.63], [-5.97, 8.45, 7.6], [-2.15, 6.22, 7.58], [-3.42, 8.44, 7.61], [-12.26, 6.12, 7.55], [-0.88, 8.35, 7.56], [-9.76, 6.09, 7.58], [-11.02, 8.28, 7.57], [-7.28, 6.26, 7.6], [-8.55, 8.33, 7.55], [-3.38, 5.8, 9.72], [-4.7, 8.1, 9.74], [-0.87, 5.47, 9.61], [-2.14, 7.84, 9.64], [-10.96, 5.23, 9.69], [-12.26, 7.5, 9.65], [-9.66, 7.37, 9.69], [-5.9, 5.85, 9.75], [-7.21, 7.81, 9.61], [-6.09, 4.0, 7.84]], "top_of_the_easiest_route_A": [[-3.16, 2.21, 18.61], [-1.58, 4.44, 18.61], [-12.64, 2.3, 18.58], [-11.06, 4.5, 18.57], [-9.48, 2.3, 18.58], [-7.9, 4.44, 18.61], [-6.32, 2.21, 18.61], [-4.74, 4.38, 18.6], [-3.16, 6.59, 18.61], [-1.58, 8.82, 18.61], [-12.64, 6.68, 18.58], [-11.06, 8.88, 18.57], [-9.48, 6.68, 18.58], [-7.9, 8.82, 18.61], [-6.32, 6.59, 18.61], [-4.74, 8.76, 18.6], [-3.46, 3.55, 20.86], [-4.74, 1.41, 20.83], [-0.95, 3.27, 20.89], [-2.2, 1.24, 20.91], [-11.06, 3.08, 20.79], [-12.34, 0.94, 20.82], [-8.52, 3.27, 20.89], [-9.78, 0.94, 20.82], [-6.01, 3.55, 20.86], [-7.27, 1.24, 20.91], [-3.46, 7.93, 20.86], [-4.74, 5.79, 20.83], [-0.95, 7.64, 20.89], [-2.2, 5.62, 20.91], [-11.06, 7.46, 20.79], [-12.34, 5.32, 20.82], [-8.52, 7.64, 20.89], [-9.78, 5.32, 20.82], [-6.01, 7.93, 20.86], [-7.27, 5.62, 20.91], [-11.0, 2.28, 11.91], [-9.42, 4.43, 11.9], [-7.82, 2.19, 11.95], [-6.2, 4.36, 11.91], [-4.66, 2.2, 11.94], [-3.07, 4.45, 11.95], [-1.56, 2.31, 11.82], [-12.57, 4.47, 11.92], [-12.6, 2.28, 14.11], [-11.01, 4.46, 14.13], [-9.44, 2.25, 14.13], [-7.85, 4.42, 14.12], [-6.28, 2.22, 14.15], [-4.69, 4.41, 14.15], [-3.12, 2.24, 14.13], [-1.53, 4.44, 14.14], [-1.55, 2.26, 16.38], [-12.61, 4.46, 16.37], [-11.03, 2.28, 16.36], [-9.45, 4.46, 16.37], [-7.87, 2.25, 16.38], [-6.29, 4.42, 16.38], [-4.71, 2.22, 16.39], [-3.13, 4.42, 16.39], [-10.99, 6.65, 11.9], [-9.41, 8.81, 11.9], [-7.85, 6.59, 11.93], [-6.24, 8.77, 11.93], [-4.68, 6.59, 11.95], [-3.07, 8.79, 11.94], [-1.5, 6.64, 11.93], [-12.56, 8.86, 11.93], [-12.59, 6.65, 14.13], [-11.02, 8.84, 14.12], [-9.43, 6.63, 14.13], [-7.86, 8.8, 14.14], [-6.27, 6.59, 14.14], [-4.69, 8.79, 14.15], [-3.11, 6.62, 14.16], [-1.53, 8.84, 14.12], [-1.55, 6.64, 16.38], [-12.61, 8.85, 16.37], [-11.03, 6.66, 16.37], [-9.45, 8.84, 16.37], [-7.87, 6.62, 16.38], [-6.29, 8.79, 16.38], [-4.71, 6.6, 16.39], [-3.13, 8.8, 16.39], [-2.27, 1.84, 1.4], [-3.52, 4.06, 1.4], [-12.36, 1.74, 1.34], [-0.99, 3.97, 1.37], [-9.82, 1.74, 1.35], [-11.08, 3.91, 1.33], [-7.27, 1.84, 1.41], [-8.54, 3.98, 1.39], [-4.77, 1.89, 1.39], [-6.02, 4.07, 1.41], [-7.31, 3.29, 3.48], [-8.59, 1.08, 3.44], [-4.8, 3.3, 3.48], [-6.06, 1.11, 3.48], [-2.27, 3.28, 3.45], [-3.54, 1.11, 3.47], [-12.38, 3.25, 3.41], [-1.01, 1.08, 3.43], [-9.85, 3.24, 3.41], [-11.12, 1.05, 3.4], [-6.07, 2.56, 5.56], [-7.37, 0.37, 5.53], [-3.54, 2.56, 5.54], [-4.82, 0.37, 5.54], [-1.02, 2.53, 5.51], [-2.28, 0.37, 5.53], [-11.15, 2.51, 5.46], [-12.41, 0.33, 5.48], [-8.62, 2.54, 5.51], [-9.9, 0.33, 5.47], [-4.76, 1.82, 7.62], [-2.28, 1.84, 7.65], [-3.45, 4.08, 7.5], [-12.44, 1.73, 7.57], [-1.01, 3.95, 7.57], [-9.95, 1.77, 7.54], [-11.2, 3.93, 7.54], [-7.41, 1.84, 7.6], [-8.69, 4.01, 7.58], [-3.54, 1.02, 9.65], [-1.1, 0.84, 9.67], [-3.68, 3.28, 9.72], [-11.23, 0.89, 9.67], [-12.56, 3.02, 9.69], [-8.71, 1.22, 9.62], [-10.03, 3.21, 9.61], [-6.09, 1.54, 9.73], [-7.58, 3.53, 9.78], [-2.27, 6.22, 1.39], [-3.52, 8.45, 1.4], [-12.35, 6.12, 1.34], [-0.99, 8.35, 1.37], [-9.81, 6.12, 1.35], [-11.08, 8.29, 1.33], [-7.27, 6.22, 1.41], [-8.54, 8.36, 1.38], [-4.77, 6.27, 1.39], [-6.02, 8.45, 1.4], [-7.32, 7.67, 3.46], [-8.58, 5.45, 3.45], [-4.8, 7.68, 3.47], [-6.06, 5.49, 3.48], [-2.27, 7.67, 3.45], [-3.54, 5.49, 3.46], [-12.38, 7.63, 3.4], [-1.0, 5.46, 3.42], [-9.85, 7.62, 3.41], [-11.11, 5.43, 3.4], [-6.1, 6.96, 5.53], [-7.34, 4.75, 5.56], [-3.54, 6.94, 5.52], [-4.81, 4.77, 5.53], [-1.02, 6.92, 5.49], [-2.26, 4.75, 5.48], [-11.16, 6.89, 5.47], [-12.4, 4.71, 5.47], [-8.63, 6.92, 5.5], [-9.88, 4.7, 5.48], [-4.86, 6.35, 7.57], [-6.15, 8.49, 7.6], [-2.3, 6.18, 7.58], [-3.55, 8.41, 7.57], [-12.46, 6.11, 7.58], [-1.05, 8.32, 7.58], [-9.97, 6.15, 7.53], [-11.22, 8.3, 7.55], [-7.43, 6.29, 7.6], [-8.71, 8.4, 7.56], [-3.84, 5.61, 9.63], [-4.96, 7.92, 9.68], [-1.4, 5.06, 9.73], [-2.42, 7.54, 9.64], [-11.3, 5.25, 9.66], [-12.56, 7.34, 9.72], [-8.77, 5.58, 9.61], [-9.99, 7.59, 9.6], [-6.28, 5.86, 9.79], [-7.49, 7.96, 9.68], [-6.0, 4.05, 7.86]]}, "run_times": ["search for forms and paths on the learned potential PET-MAD, 18 runs (107 to 184 atoms): 2 to 5,897 s each on 8 vCPUs (AMD EPYC, Intel Xeon).", "search for forms and paths on the learned potential PET-MAD, 2 runs (183 to 185 atoms): 3,513 to 11,034 s each on 16 vCPUs (AMD EPYC, Intel Xeon).", "force constants on the learned potential PET-MAD, from which DFT's optimiser starts, 18 runs (183 to 184 atoms): 97 to 575 s each on 8 vCPUs (AMD EPYC, Intel Xeon).", "r²SCAN relaxations of forms, paths and saddles in our DFT code, 22 runs (183 to 184 atoms): 10 to 202 s each on one H100.", "r²SCAN single point, with a search for lower electronic states, in our DFT code, 21 runs (183 to 184 atoms): 52 to 74 s each on one H100.", "PBEsol stresses of the perfect crystal, for its lattice, in our DFT code (1 atoms): 4 s on 16 vCPUs (AMD EPYC).", "PBEsol single point, with a search for lower electronic states, in our DFT code, 7 runs (183 to 184 atoms): 26 to 33 s each on one H100.", "RPBE stresses of the perfect crystal, for its lattice, in our DFT code (1 atoms): 5 s on 16 vCPUs (AMD EPYC).", "RPBE single point, with a search for lower electronic states, in our DFT code, 7 runs (183 to 184 atoms): 27 to 30 s each on one H100.", "r²SCAN single point, with a search for lower electronic states, in our DFT code, 6 runs (107 to 184 atoms): 30 to 65 s each on one H200.", "PBEsol single point, with a search for lower electronic states, in our DFT code (184 atoms): 24 s on one H200.", "RPBE single point, with a search for lower electronic states, in our DFT code (184 atoms): 29 s on one H200.", "r²SCAN relaxations of forms, paths and saddles in our DFT code, 5 runs (107 to 108 atoms): 112 to 217 s each on 8 vCPUs (AMD EPYC).", "PBEsol single point, with a search for lower electronic states, in our DFT code, 4 runs (107 to 108 atoms): 311 to 349 s each on 8 vCPUs (AMD EPYC).", "RPBE single point, with a search for lower electronic states, in our DFT code, 4 runs (107 to 108 atoms): 305 to 349 s each on 8 vCPUs (AMD EPYC).", "r²SCAN single point, with a search for lower electronic states, in our DFT code (108 atoms): 371 s on 16 vCPUs (AMD EPYC)."]}